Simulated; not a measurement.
{"material": "amorphous In₆₄Sn₁₈Zn₁₃Si₅ oxide", "nominal_atomic_percent": {"In": 25.1, "O": 60.78, "Si": 1.96, "Sn": 7.06, "Zn": 5.1}, "how_its_cells_were_made": "The learned potential PET-MAD-S 1.6 cooled 6 melts of about 100 atoms (starting temperature 2900 to 3600 K) at 63 to 240 K/ps, with its pressure corrected to DFT's, to 45% of their starting temperature, and then to 300 K in a few ps. VASP, in r²SCAN+rVV10 without spin, then relaxed each glass's atoms and volume at 0 K. Springs kept the hot anions from pairing. So fast a quench leaves more disorder than a real glass has, and the composition may really crystallise or unmix.", "cell": "Number 1 of 6. One cell's values scatter about the glass's.", "atoms_in_the_cell": {"In": 26, "O": 62, "Si": 2, "Sn": 7, "Zn": 5}, "structure": {"method": "A learned potential's quench, last relaxed in r²SCAN+rVV10 by our DFT code.", "cubic_cell_side_angstrom": 10.981, "positions_angstrom": {"In": [[3.14, 3.67, 3.26], [10.81, 3.3, 2.14], [8.08, 4.81, 0.9], [0.64, 4.21, 5.18], [1.7, 4.74, 9.75], [1.11, 9.74, 6.7], [3.95, 10.04, 0.96], [9.44, 7.43, 6.51], [1.17, 1.8, 7.7], [4.23, 3.73, 8.37], [8.35, 7.46, 9.46], [8.2, 1.95, 3.07], [0.97, 0.8, 4.11], [3.85, 0.91, 5.71], [9.4, 2.02, 6.15], [3.73, 0.52, 9.25], [2.02, 8.34, 9.54], [9.21, 9.49, 3.96], [5.3, 8.04, 9.45], [5.25, 6.11, 3.65], [2.23, 6.98, 1.54], [5.03, 5.46, 0.47], [9.95, 10.41, 9.28], [6.83, 9.82, 6.61], [6.25, 3.76, 5.69], [0.72, 7.14, 4.23]], "O": [[6.16, 3.69, 0.88], [9.2, 6.65, 0.25], [6.06, 3.09, 9.22], [8.64, 8.28, 2.24], [6.11, 1.77, 2.55], [0.0, 10.23, 2.99], [7.9, 0.06, 3.77], [10.34, 2.32, 4.11], [4.79, 7.65, 0.55], [2.74, 0.41, 7.4], [10.73, 8.66, 5.3], [8.6, 6.08, 7.9], [8.99, 2.53, 1.25], [6.92, 5.78, 4.99], [1.37, 7.74, 7.37], [2.44, 4.73, 7.73], [8.05, 0.91, 9.75], [2.65, 2.4, 9.16], [3.7, 5.57, 2.17], [5.18, 1.13, 0.05], [3.96, 10.55, 2.95], [7.97, 3.16, 4.72], [10.37, 0.52, 0.04], [6.16, 10.08, 1.46], [2.49, 2.22, 4.76], [3.89, 9.53, 9.84], [7.14, 8.77, 10.54], [0.01, 3.3, 6.83], [0.96, 10.0, 8.82], [0.1, 7.17, 2.2], [10.42, 8.97, 0.3], [5.14, 2.26, 6.77], [5.53, 8.15, 3.33], [7.9, 3.17, 7.33], [9.31, 8.8, 8.2], [4.32, 7.4, 5.67], [5.26, 10.36, 5.26], [10.16, 5.89, 5.16], [8.74, 4.03, 10.0], [2.51, 7.85, 3.44], [2.01, 5.79, 5.26], [3.69, 4.55, 10.25], [2.08, 8.96, 0.85], [0.51, 3.36, 10.9], [8.0, 8.54, 5.43], [2.43, 10.19, 5.1], [9.3, 4.76, 2.54], [1.45, 6.59, 10.59], [2.41, 0.36, 0.09], [7.96, 0.57, 6.79], [4.71, 4.26, 4.4], [3.78, 2.68, 1.55], [5.69, 5.07, 7.36], [1.22, 4.45, 3.15], [3.64, 7.12, 8.65], [6.52, 8.12, 7.78], [10.28, 1.49, 8.57], [5.71, 10.94, 8.42], [6.66, 6.13, 1.89], [6.66, 5.99, 9.99], [0.13, 0.55, 6.1], [1.11, 1.53, 2.06]], "Si": [[5.34, 2.31, 1.2], [9.89, 7.75, 1.24]], "Sn": [[3.89, 9.01, 4.29], [0.74, 10.53, 1.12], [6.62, 8.14, 1.54], [9.65, 2.26, 10.32], [6.84, 1.57, 8.15], [7.35, 4.63, 8.62], [2.89, 6.53, 6.89]], "Zn": [[2.21, 2.23, 0.42], [6.79, 10.82, 10.74], [5.96, 10.9, 3.29], [6.19, 6.83, 6.44], [8.58, 5.15, 4.23]]}}, "density": {"method": "The volume that VASP's r²SCAN+rVV10 gave after the learned potential's quench.", "known_error": "It was 4% from the measured density (root mean square) in 45 oxide glasses and dense films.", "g_per_cm3": 6.51}, "thermal_conductivity": {"method": "Calculated by the harmonic theory of Allen and Feldman, in r²SCAN+rVV10 without spin, by our plane-wave PAW DFT code. That relaxed the cell's atoms again at its volume, to 0.003 eV/Å, and found its force constants by perturbation theory, at 500 eV and Γ. They were interpolated to 4×4×4 wavevectors, with the long-ranged forces of the Born charges. A mode's diffusivity sums its couplings to the others by the heat flux, and we gave that sum's delta function a Gaussian's standard deviation of 1 meV, which is four spacings of the lower half of the modes. The modes have Bose–Einstein statistics, and the structure is frozen at every temperature. Anharmonicity, the long free paths of sound waves, any electrons' heat and a film's interfaces are left out.", "known_error": "It usually reads low, and it failed its check on films. For about 55 bulk oxide glasses at room temperature, it gave a median 0.8 of the measured value, and 0.65 to 1.1 for eight in ten. About a quarter of those were measured as diffusivities, which we multiplied by our own heat capacities. For 19 oxide and nitride films the median was 0.8 too, but that range was 0.5 to 1.6, and it predicted the changes between one laboratory's films no better than assuming none. In–Zn and In–Ga–Zn oxides read 0.45 to 0.75, and no oxide of Hf or Zr could be checked. Other temperatures are nearly unchecked, and the cold values can be much lower still, as Si₃N₄'s was at 100 K.", "at_300_k_w_per_m_k": 0.758, "along_x_y_and_z_at_300_k_w_per_m_k": [0.696, 0.78, 0.797], "by_temperature_w_per_m_k": {"100 K": 0.429, "150 K": 0.564, "200 K": 0.655, "250 K": 0.716, "300 K": 0.758, "400 K": 0.808, "500 K": 0.834, "600 K": 0.85}}, "dielectric_response": {"method": "Perturbation theory in r²SCAN+rVV10 by our DFT code, on a shifted 2×2×2 mesh, with the ions' part from the harmonic modes at Γ. One soft mode can dominate that part in a cell.", "known_error": "These weren't themselves checked against measurements. In 356 oxide cells both constants were a median 2% above those of a method in VASP, whose static constant erred by about 25% against measured oxides. That one was 1.6 to 1.8 times too high for five of nine films with much La or Zr, and only 0.4 to 0.6 of the four highest measured constants, those of Nb₂O₅, SrTa₂O₆, LaLuO₃ and a bismuth borate.", "electronic_dielectric_constant": 4.29, "static_dielectric_constant": 17.4, "mean_born_charges_e": {"In": 3.26, "O": -2.11, "Si": 3.43, "Sn": 4.02, "Zn": 2.18}}, "notes_on_the_results": {"remarks": ["1 of the 6 melts showed Bragg peaks at first, and ended amorphous only when cooled again, faster."]}, "run_times": ["r²SCAN+rVV10 relaxation, perturbation theory with a field and Allen–Feldman sums in our DFT code (102 atoms): 745 s on 16 vCPUs (AMD EPYC)."]}